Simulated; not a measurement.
{"formula": "Ba2NpS6", "space_group": "P4_2/nmc", "property": "magnetic ground state among collinear orders", "method": {"name": "r²SCAN+rVV10", "program": "dft", "known_error": "On compounds of Ce, Yb and the actinides in our tests, it told rightly whether a magnet has a net moment or is an antiferromagnet in 29 of 41, and gave moments to 30 of 43 that have no magnetic order."}, "notes": ["The moments are spins alone, and a site's is that within a sphere whose radius is about 0.4 of its atom's shortest bond.", "A label such as S1 counts that element's sites, in the structure's order.", "The values with spin–orbit coupling rest on a further run, with no atom moved and the spins started along c. All the others leave it out. A small change in an actinide's spin doesn't show that the coupling matters little.", "A partly filled 5f shell has several states in r²SCAN, and a calculation can end in one that is up to 0.1 eV per atom above the lowest, with another gap and another ranking of the magnetic orders.", "The moments on neptunium are the spins alone, without the orbital moment, which opposes the spin and is usually as large or larger. The real moments on neptunium, and their order, may be quite different, or they may vanish.", "r²SCAN puts the filled 5f levels of neptunium too high and the empty ones too low, so the real gap may be much wider than r²SCAN's."], "caution": "Some of these results are doubtful; see the notes after them.", "structure": {"origin_choice": 2, "cell": {"a": 5.427, "c": 15.737}, "sites": [["Ba", "4c", 0.75, 0.25, 0.116], ["Np", "2a", 0.75, 0.25, 0.75], ["S", "4d", 0.25, 0.25, 0.2275], ["S", "8g", 0.25, 0.559, 0.4163]], "relaxed_in": "r²SCAN+rVV10", "starting_structure": "a guess, made by putting other elements into another crystal's structure, and relaxing or resizing it with learned potentials"}, "values": {"magnetic_order": "ferromagnetic", "kind_of_order_is_decided_in_this_method": false, "net_moment_μB_per_formula_unit": 3.0, "magnetisation_T": 0.15, "site_moments_μB": {"Np": 2.92, "S1": -0.04}, "with_spin_orbit": {"sizes_of_spin_moments_μB": {"Np": 2.76}, "net_spin_moment_μB_per_formula_unit": 2.86}, "without_it_on_the_same_k_points": {"sizes_of_spin_moments_μB": {"Np": 2.92}, "net_spin_moment_μB_per_formula_unit": 3.0}, "list_of_orders_from_another_structure_or_filling": [{"order": "parallel spins", "energy_meV_per_magnetic_atom": 0}, {"order": "spins opposed in none of the Np–Np pairs at 5.43 Å and half at 8.75 Å", "energy_meV_per_magnetic_atom": 0.2}, {"order": "spins opposed in none of the Np–Np pairs at 5.43 Å and all at 8.75 Å", "energy_meV_per_magnetic_atom": 0.3}, {"order": "spins opposed in all of the Np–Np pairs at 5.43 Å and half at 8.75 Å", "energy_meV_per_magnetic_atom": 17.2}]}, "ground_state": {"method": "r²SCAN+rVV10", "program": "dft", "energy_above_hull_meV_per_atom": 0}, "notes_on_the_results": {"notes": ["By their coarse meshes of k-points, the list's energies can be several meV off.", "The runs in the list of orders had another structure, spin state or filling of the orbitals than the ground state, so their energies don't measure the coupling of its spins.", "The magnetic order is undecided, since the lowest states are too close to rank with confidence. One of them has opposed spins and no net moment, and the values are for another. The pairs that S bridges at over 140° are Np–S–Np at 5.43 Å (165°).", "This is the lowest state found from 12 collinear starts. The list's distances and energies, per Np, are from rougher runs with fewer k-points, on one structure close to the final one. With the two compared states relaxed and with the full k-points, the best other state of short period (spins opposed in none of the pairs at 5.43 Å and all at 8.75 Å) lies 0.3 meV per Np higher. An order that turns over less often, as with two layers up and two down, or unevenly, as with one spin in four, lies closer to parallel spins, at +0.1 meV per Np with the full k-points, but isn't counted as the best other state.", "Parallel spins gain 247 meV per Np on leaving the crystal's symmetry, under which the electrons share a degenerate level's orbitals equally. That comes from filling some of those orbitals rather than others, together with the distortion, and mostly from the filling if the atoms hardly move.", "Spin–orbit coupling, which the search of orders leaves out, splits an f shell's levels by itself, so the real crystal may gain nothing by distorting."]}}